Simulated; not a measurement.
{"material": "amorphous Ti₀.₇Ga₀.₃O₁.₈₅ on Si", "family": "amorphous insulators on silicon, germanium and other cubic channels", "design": {"channel": "Si", "host": "Ti", "guest": "Ga", "share": 0.3, "nitrogen": 0}, "what": "one cell of amorphous Ti₀.₇Ga₀.₃O₁.₈₅", "formula": "Ga12Ti28O74", "method": "Quenched from the melt with the learned potential PET-MAD, which also gave the vibrations, and relaxed with its cell in r²SCAN (our DFT code). The gap with vibrations is from one snapshot, so its difference from the gap at rest is noisy. A gap is at Γ. It passes over one filled level for every 20 anions, and up to as many empty ones that are spread over fewer than ten atoms. The number of empty levels that are passed over is 2 in r²SCAN, 2 in HSE06, and in dielectric-dependent PBE0 2 at rest and 3 in the snapshot. So those four gaps may not all end on the same level. With 2 empty levels passed over in each, and the same filled ones, the gaps would be 3.35, 4.56, 5.16 and 4.85 eV. Our DFT code is version 0.2.0, and VASP is version 6.6.1, in our patched build r10. PET-MAD gives forces in two ways, as the gradient of its energy and by a quicker direct prediction, which needn't agree with it. This cell was quenched with the gradient, and the glasses in the method's own check against measurements with the direct forces. The optical permittivity is from r²SCAN in VASP.", "check_against_measurements": {"summary": "This method failed its check, against internal photoemission from one group on 12 channels and photoemission from seven groups on silicon. Between channels, a change in the insulator's conduction edge over the channel's valence edge was 0.68 eV off (root mean square), where 0.5 was allowed and predicting no change gives 0.70. A change of insulator was 0.69 eV off for electrons, against 0.64, and 0.87 for holes, against 0.92. Without silica, both were about twice as far off as predicting no change. Against internal photoemission, the conduction edges of insulators other than silica lay 0.5 eV too low on silicon, on average, and 0.5 eV too high on germanium. Barriers for holes were 0.7 eV too high on average, and Al₂O₃'s and HfO₂'s on silicon 0.9 to 2.3 eV too high. Nine of the alloy channels weren't compared, SiGe among them. The channel's gap, which the barrier for electrons subtracts, is unchecked, as are the density, the permittivity and the bonds.", "properties": {}}, "caveats": ["By our own rule, a cell is partly crystallised if its cations' strongest Bragg peak is over half a perfect crystal's. Glassy ones have 0.15 to 0.4 of it, and some lie between.", "The hybrid's gaps of these glasses can miss those of real films by about 2 eV either way. Silica's is 9.9 eV against a measured 8.9 (Afanas'ev and Stesmans, 2000)."], "quench_ps": 14.1, "partly_crystallised": false, "density_g_cm3": 3.903, "optical_permittivity_zz": 4.302, "gap_ev": {"r2scan": 3.353, "hse06": 4.56, "dielectric_dependent_pbe0": 5.16, "dielectric_dependent_pbe0_with_vibrations": 5.018}, "cations": {"Ga": {"anions_around": 4.417, "median_bond_angstrom": 1.867}, "Ti": {"anions_around": 5.571, "median_bond_angstrom": 1.936}}, "largest_force_left_ev_angstrom": 0.019, "structure_from_learned_potential": {"lattice_angstrom": [[11.308, 0.0, 0.0], [0.0, 11.308, 0.0], [0.0, 0.0, 11.308]], "sites_fractional": [["Ga", 0.7461, 0.5087, 0.3625], ["O", 0.4454, 0.0402, 0.4974], ["O", 0.653, 0.4211, 0.2517], ["O", 0.5772, 0.3736, 0.913], ["O", 0.7665, 0.7723, 0.5783], ["O", 0.1971, 0.2827, 0.1703], ["Ga", 0.3665, 0.7877, 0.176], ["Ga", 0.9621, 0.2408, 0.905], ["O", 0.988, 0.1412, 0.7702], ["Ti", 0.8084, 0.7551, 0.7252], ["O", 0.3824, 0.2745, 0.5609], ["O", 0.9309, 0.059, 0.518], ["Ti", 0.6402, 0.4125, 0.0694], ["Ti", 0.2282, 0.8403, 0.6296], ["O", 0.7815, 0.2544, 0.8937], ["O", 0.5771, 0.2921, 0.4404], ["O", 0.1418, 0.2362, 0.9235], ["Ti", 0.2667, 0.8657, 0.9008], ["O", 0.0088, 0.0019, 0.952], ["O", 0.9816, 0.8444, 0.1349], ["Ti", 0.6542, 0.7764, 0.2584], ["Ga", 0.458, 0.0352, 0.1817], ["O", 0.3445, 0.8105, 0.7612], ["O", 0.0424, 0.6011, 0.2044], ["Ga", 0.9089, 0.9268, 0.8598], ["Ti", 0.1878, 0.5821, 0.2773], ["O", 0.5194, 0.5407, 0.4125], ["O", 0.1744, 0.9665, 0.4856], ["O", 0.1588, 0.7054, 0.6168], ["O", 0.5197, 0.6665, 0.6222], ["O", 0.2119, 0.7349, 0.1882], ["O", 0.739, 0.1757, 0.6862], ["O", 0.7743, 0.1722, 0.334], ["O", 0.9739, 0.8044, 0.7676], ["Ti", 0.1485, 0.0807, 0.8071], ["Ti", 0.1874, 0.3905, 0.8466], ["O", 0.5553, 0.7886, 0.4158], ["O", 0.7118, 0.7597, 0.1018], ["O", 0.3257, 0.6362, 0.3602], ["Ti", 0.4404, 0.685, 0.4771], ["Ti", 0.2235, 0.1539, 0.0632], ["O", 0.1453, 0.5582, 0.7846], ["Ti", 0.0014, 0.3796, 0.4498], ["O", 0.7957, 0.809, 0.908], ["O", 0.1446, 0.759, 0.9406], ["O", 0.2568, 0.1386, 0.7143], ["Ti", 0.2277, 0.3001, 0.3196], ["Ga", 0.3901, 0.228, 0.7181], ["O", 0.7366, 0.6552, 0.3027], ["O", 0.452, 0.5951, 0.8535], ["Ga", 0.6382, 0.866, 0.5343], ["Ti", 0.4416, 0.18, 0.4307], ["Ti", 0.1808, 0.5268, 0.621], ["Ti", 0.6489, 0.5454, 0.6514], ["O", 0.7442, 0.8979, 0.319], ["Ti", 0.6468, 0.2545, 0.2973], ["O", 0.0215, 0.5045, 0.5674], ["O", 0.9948, 0.3868, 0.8318], ["Ti", 0.0387, 0.6724, 0.8364], ["Ti", 0.4207, 0.4666, 0.9288], ["Ga", 0.5025, 0.74, 0.7775], ["O", 0.6821, 0.6592, 0.7725], ["Ti", 0.452, 0.4186, 0.5138], ["O", 0.3819, 0.3724, 0.3503], ["O", 0.5394, 0.1757, 0.7573], ["O", 0.758, 0.4258, 0.7324], ["O", 0.1548, 0.9285, 0.7499], ["O", 0.9626, 0.6422, 0.9797], ["O", 0.5572, 0.8237, 0.9078], ["O", 0.7456, 0.5179, 0.0272], ["O", 0.2894, 0.5051, 0.1879], ["O", 0.7993, 0.0026, 0.0909], ["O", 0.8856, 0.4226, 0.3589], ["O", 0.1883, 0.3797, 0.6773], ["O", 0.2471, 0.0291, 0.9303], ["O", 0.6991, 0.0149, 0.5163], ["Ti", 0.4369, 0.5282, 0.2569], ["O", 0.2571, 0.4752, 0.9612], ["O", 0.9049, 0.6064, 0.7427], ["Ti", 0.6559, 0.0325, 0.7389], ["Ti", 0.8063, 0.0255, 0.3953], ["O", 0.0856, 0.2352, 0.4054], ["O", 0.4904, 0.6853, 0.2111], ["O", 0.5287, 0.1405, 0.2852], ["O", 0.1469, 0.4489, 0.3814], ["O", 0.9194, 0.188, 0.0553], ["O", 0.9249, 0.3126, 0.5889], ["O", 0.3468, 0.8193, 0.5138], ["O", 0.5651, 0.924, 0.1374], ["O", 0.5474, 0.4163, 0.6533], ["O", 0.7329, 0.5286, 0.5237], ["O", 0.3381, 0.5281, 0.5613], ["Ga", 0.8003, 0.6673, 0.0023], ["Ti", 0.7615, 0.1456, 0.0268], ["O", 0.4894, 0.474, 0.0929], ["O", 0.963, 0.0239, 0.2978], ["O", 0.3648, 0.9261, 0.2669], ["O", 0.3547, 0.8356, 0.0224], ["Ti", 0.6556, 0.8907, 0.003], ["O", 0.1319, 0.0537, 0.1416], ["Ti", 0.663, 0.2974, 0.7854], ["Ga", 0.8924, 0.1575, 0.6385], ["Ti", 0.9196, 0.4457, 0.7003], ["Ga", 0.3233, 0.9618, 0.4195], ["O", 0.377, 0.135, 0.0892], ["O", 0.6714, 0.0413, 0.9102], ["O", 0.6664, 0.2452, 0.1149], ["O", 0.574, 0.9021, 0.6852], ["Ga", 0.0644, 0.0705, 0.4206], ["O", 0.8033, 0.9533, 0.7367], ["O", 0.2961, 0.1512, 0.3564], ["Ti", 0.07, 0.7214, 0.1009], ["Ti", 0.9735, 0.0081, 0.1269], ["O", 0.3534, 0.3436, 0.8269]]}, "structure_after_r2scan": {"lattice_angstrom": [[11.329, 0.215, -0.202], [0.215, 11.214, 0.043], [-0.202, 0.043, 11.263]], "sites_fractional": [["Ga", 0.7306, 0.5042, 0.3774], ["O", 0.4694, 0.0241, 0.4842], ["O", 0.6298, 0.4278, 0.2565], ["O", 0.5728, 0.3794, 0.9133], ["O", 0.7413, 0.7889, 0.5814], ["O", 0.1964, 0.279, 0.1779], ["Ga", 0.3671, 0.7845, 0.176], ["Ga", 0.9569, 0.2449, 0.9018], ["O", 0.9827, 0.1433, 0.7678], ["Ti", 0.7974, 0.7665, 0.7235], ["O", 0.4, 0.2625, 0.5686], ["O", 0.9335, 0.0602, 0.5177], ["Ti", 0.6372, 0.4172, 0.0654], ["Ti", 0.2286, 0.8393, 0.622], ["O", 0.7812, 0.254, 0.8952], ["O", 0.5913, 0.2813, 0.4441], ["O", 0.1375, 0.2369, 0.9227], ["Ti", 0.2638, 0.8581, 0.8978], ["O", 0.0112, 0.9984, 0.952], ["O", 0.989, 0.8393, 0.1324], ["Ti", 0.6623, 0.7779, 0.2603], ["Ga", 0.4584, 0.0334, 0.1807], ["O", 0.3435, 0.8091, 0.7585], ["O", 0.0538, 0.5916, 0.1997], ["Ga", 0.9071, 0.9274, 0.8619], ["Ti", 0.1975, 0.5766, 0.2811], ["O", 0.5339, 0.5355, 0.4292], ["O", 0.1817, 0.9684, 0.4869], ["O", 0.1629, 0.7048, 0.5981], ["O", 0.515, 0.669, 0.6241], ["O", 0.2173, 0.7282, 0.1874], ["O", 0.7288, 0.1835, 0.6845], ["O", 0.7824, 0.1711, 0.3169], ["O", 0.968, 0.8073, 0.7639], ["Ti", 0.144, 0.0773, 0.8032], ["Ti", 0.1779, 0.3918, 0.8415], ["O", 0.5593, 0.7998, 0.4107], ["O", 0.7159, 0.7553, 0.1031], ["O", 0.3371, 0.6302, 0.3644], ["Ti", 0.4534, 0.6951, 0.4695], ["Ti", 0.2195, 0.1539, 0.0636], ["O", 0.1382, 0.5586, 0.7703], ["Ti", 0.9944, 0.3782, 0.4479], ["O", 0.7945, 0.8121, 0.91], ["O", 0.1435, 0.7525, 0.936], ["O", 0.2546, 0.1336, 0.7155], ["Ti", 0.2299, 0.2966, 0.328], ["Ga", 0.3826, 0.2242, 0.7258], ["O", 0.7361, 0.6493, 0.3124], ["O", 0.4436, 0.5956, 0.8554], ["Ga", 0.6158, 0.9041, 0.5285], ["Ti", 0.4603, 0.1771, 0.4341], ["Ti", 0.173, 0.5226, 0.6082], ["Ti", 0.649, 0.5499, 0.6533], ["O", 0.7593, 0.8906, 0.3153], ["Ti", 0.6486, 0.2537, 0.2943], ["O", 0.0103, 0.5062, 0.5577], ["O", 0.9892, 0.39, 0.8233], ["Ti", 0.0323, 0.6705, 0.8316], ["Ti", 0.409, 0.4676, 0.9305], ["Ga", 0.5003, 0.7336, 0.7838], ["O", 0.6761, 0.6632, 0.7765], ["Ti", 0.4496, 0.4154, 0.5198], ["O", 0.3879, 0.3624, 0.3636], ["O", 0.5366, 0.1828, 0.7706], ["O", 0.7568, 0.4332, 0.7469], ["O", 0.1497, 0.9261, 0.7415], ["O", 0.9628, 0.637, 0.9755], ["O", 0.5563, 0.8314, 0.9041], ["O", 0.746, 0.517, 0.0291], ["O", 0.2986, 0.4927, 0.1974], ["O", 0.8082, 0.0045, 0.0976], ["O", 0.8712, 0.4141, 0.3559], ["O", 0.1818, 0.3748, 0.672], ["O", 0.2408, 0.0208, 0.9303], ["O", 0.7063, 0.0301, 0.4962], ["Ti", 0.4514, 0.5221, 0.2598], ["O", 0.2462, 0.4787, 0.9586], ["O", 0.8973, 0.6138, 0.7343], ["Ti", 0.6504, 0.0455, 0.7542], ["Ti", 0.816, 0.0228, 0.3857], ["O", 0.0888, 0.2353, 0.4074], ["O", 0.4933, 0.6781, 0.2175], ["O", 0.5302, 0.1443, 0.2789], ["O", 0.1506, 0.4484, 0.3909], ["O", 0.9265, 0.1872, 0.0557], ["O", 0.9166, 0.3127, 0.5835], ["O", 0.3527, 0.8222, 0.5116], ["O", 0.5692, 0.9202, 0.1426], ["O", 0.5554, 0.4152, 0.6605], ["O", 0.7528, 0.5258, 0.5408], ["O", 0.3344, 0.5137, 0.5678], ["Ga", 0.802, 0.664, 0.0003], ["Ti", 0.7679, 0.1497, 0.0324], ["O", 0.4834, 0.4766, 0.089], ["O", 0.9734, 0.0198, 0.2976], ["O", 0.3657, 0.9259, 0.2625], ["O", 0.3577, 0.824, 0.0194], ["Ti", 0.6564, 0.8904, 0.0052], ["O", 0.1395, 0.0497, 0.1436], ["Ti", 0.6555, 0.3077, 0.783], ["Ga", 0.8804, 0.1567, 0.6352], ["Ti", 0.9073, 0.4522, 0.6887], ["Ga", 0.3266, 0.9689, 0.4152], ["O", 0.3755, 0.1342, 0.0824], ["O", 0.6711, 0.0444, 0.9232], ["O", 0.6695, 0.2542, 0.1147], ["O", 0.5693, 0.9302, 0.6849], ["Ga", 0.0654, 0.0725, 0.4245], ["O", 0.7993, 0.9618, 0.7391], ["O", 0.3057, 0.1455, 0.3669], ["Ti", 0.0756, 0.7134, 0.0959], ["Ti", 0.9816, 0.0058, 0.1262], ["O", 0.3459, 0.3422, 0.8311]]}, "run_times": ["r²SCAN and HSE06 on the channel's crystal in our DFT code (8 atoms): 26 s on 16 vCPUs (Intel Xeon).", "melt and quench of the insulator on the channel with PET-MAD, 10 runs (218 atoms): 1,131 to 3,279 s each on 16 vCPUs (AMD EPYC).", "r²SCAN relaxation of the stack in our DFT code, 10 runs (218 atoms): 140 to 341 s each on 16 vCPUs (AMD EPYC, Intel Xeon).", "melt, quench and vibrations of the glass with PET-MAD, on its energy's gradient, 6 runs (114 atoms): 4,845 to 5,196 s each on 4 vCPUs (AMD EPYC).", "r²SCAN relaxation of the glass in our DFT code, 6 runs (114 atoms): 196 to 610 s each on 16 vCPUs (AMD EPYC).", "levels of the glass in our DFT code, once with HSE06 and twice with dielectric-dependent PBE0, 6 runs (114 atoms): 370 to 831 s each on 16 vCPUs (AMD EPYC, Intel Xeon)."]}